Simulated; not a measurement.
{"formula": "Cu3VTe4", "space_group": "P-43m", "property": "point defect", "of": {"defect": "Mo on V's site"}, "method": {"name": "r²SCAN+rVV10 supercell at one k-point, searched from several starting structures in PBEsol, corrected for its size, and set against HSE06's band edges", "program": "VASP 6.6.1, with our DFT code for the band edges and the permittivity, and pydefect 0.10.1 for the correction", "known_error": "Twenty donors' levels were 0.15 eV from measured ones on average, but the seven deeper than 0.1 eV were 0.4 off and the worst 1.4; formation energies were 0.5 eV off for Schottky and Frenkel pairs, nearly all in halides, and a like calculation of neutral oxygen vacancies was 0.8 eV off."}, "notes": ["Charges from +1 to −1 were calculated, in a supercell of 48 atoms whose images lie 10.1 Å apart. There, at one mean-value k-point, away from Γ, VASP relaxed twelve defect structures with PBEsol, and then, with r²SCAN+rVV10, the best at each charge that the defect held. A relaxation stops, often at its first step in the second functional, once it is predicted to gain under 4 meV more in the first or 8 meV in the second, and that gain is counted. One that runs out of steps may have up to 50 meV left. The size correction (after Kumagai and Oba) uses a static permittivity of 11.4.", "The remaining notes are on the crystal's structure and ground state.", "r²SCAN+rVV10 puts Cu's and Ag's filled d levels too high, so such a compound's gap is typically 0.6 to 1.1 eV too narrow, and can close."], "caution": "Some of these results are doubtful; see the notes after them.", "structure": {"cell": {"a": 5.846}, "sites": [["Cu", "3c", 0, 0.5, 0.5], ["V", "1b", 0.5, 0.5, 0.5], ["Te", "4e", 0.2467, 0.2467, 0.2467]], "relaxed_in": "r²SCAN+rVV10", "starting_structure": "a calculated one from the Materials Project"}, "values": {"host_band_gap_eV": 1.1, "stable_charges": [1, 0, -1], "further_charges_may_be_stable": true, "transition_levels": [{"charges": "+1/0", "above_valence_band_eV": 0.78, "below_conduction_band_eV": 0.32}, {"charges": "0/-1", "above_valence_band_eV": 0.93, "below_conduction_band_eV": 0.16}], "formation_energy_with_fermi_level_at_valence_band_top_eV": {"+1": -0.3, "0": 0.48, "-1": 1.41}, "formation_energy_with_fermi_level_in_mid_gap_eV": 0.25, "growth_for_these_energies": {"favours_the_defect": "most", "chemical_potentials_from_elements_at_0_K_eV": {"Mo": -0.69, "V": -1.62}, "in_equilibrium_with": ["solid Cu₅Te₄ from our own calculations", "solid Cu₇Te₄ from OQMD", "solid MoTe₂ from the Materials Project"]}, "unpaired_electrons": {"+1": 0, "0": 1, "-1": 2}}, "ground_state": {"method": "r²SCAN+rVV10", "program": "our DFT code", "energy_above_hull_meV_per_atom": 0, "magnetic_order": "none"}, "notes_on_the_results": {"notes": ["Aligned by the mean electrostatic potential, HSE06's valence-band top lies 0.32 eV below r²SCAN+rVV10's, and its conduction-band bottom 0.05 eV above r²SCAN+rVV10's, whose gap is 0.72 eV with the supercell's settings. These values leave out spin–orbit coupling, which narrows the ground state's gap by 0.09 eV. Unless it is said below, a deep level stays put while those edges move, so its depth changes by that edge's shift.", "At a charge of 0 and −1 the electron has a wide orbital made of the band's own states, so that electron's energy is counted from the conduction-band bottom, and moves with it from r²SCAN to HSE06.", "At a charge of +1, it has 4 Te at 2.60 Å and 6 Cu at 2.92 Å, where V had 4 Te at 2.56 Å and 6 Cu at 2.92 Å. At a charge of 0, with one unpaired electron and 41% of the atoms' spin on one Mo and one V, it has 4 Te at 2.61 Å and 6 Cu at 2.93 Å, where V had 4 Te at 2.56 Å and 6 Cu at 2.92 Å. At a charge of −1, with two unpaired electrons and 66% of the atoms' spin on three V and one Mo, it has 4 Te at 2.62 Å and 6 Cu at 2.93 Å, where V had 4 Te at 2.56 Å and 6 Cu at 2.92 Å.", "The following capture's numbers are only for information, and aren't settled, since a carrier has a wide orbital, which so small a cell confines. At a charge of 0 the defect can capture a hole from the valence-band top, which frees 0.78 eV. The atoms then move, by 0.5 amu^½ Å in mass-weighted distance, and give 0.02 eV to phonons, so the emission peaks at 0.76 eV. They relax too little within the cell for the phonons' energy to be told from noise, but by a classical estimate the band is 0.07 eV wide at half its height at 300 K. The two states' parabolas cross 9.7 eV up, which is the classical barrier to capture without light. Any error in HSE06's gap passes into these energies.", "Where Mo has a partly filled d or f shell, its levels are less sure, since r²SCAN misplaces such a shell. At a charge of −1 the extra electrons spread widely from each of the search's usual starting structures that settled in PBEsol, whose conduction band lies too low. So four distorted starting structures were relaxed again at a k-point where that band lies 0.11 eV higher. None gave a settled structure with those electrons localised in the gap. A DX centre isn't ruled out.", "With the Fermi level less than 0.30 eV above the valence-band top its energy is below zero, so it would form until it had pushed the Fermi level back.", "The charge 0 is stable by only 0.08 eV, which is within this method's error, so it may not be stable at all. Each charge's spin was chosen at a k-point that splits degenerate levels, and in PBEsol unless another came close there, so a higher one may be the true one. Only the nearest neighbours are listed, so longer bonds may be left out."]}, "run_times": {"this_property": ["Our DFT code, r²SCAN single point, 2 runs (8 atoms): 5 s (54 k-points) and 9 s (256 k-points) on 4 vCPUs (Intel Xeon).", "Our DFT code, r²SCAN single point with band energies (8 atoms, 108 k-points, bands at 51 k-points): 8 s on 16 vCPUs (Intel Xeon).", "Our DFT code, r²SCAN single point with band energies, 2 runs (8 atoms): 7 s (108 k-points, bands at 44 k-points) and 7 s (5×5×5 k-mesh, bands at 4 k-points) on 4 vCPUs.", "Our DFT code, HSE06 single point with band energies (8 atoms, 5×5×5 k-mesh, bands at 4 k-points): 96 s on 16 vCPUs (AMD EPYC).", "Our DFT code, HSE06 single point (8 atoms, 5×5×5 k-mesh): 23 s on 16 vCPUs (AMD EPYC).", "Our DFT code, r²SCAN DFPT Γ-point phonons, permittivity and Born charges with their ground state (8 atoms, 108 k-points, further k-points of its own for the field's response): 1.8 min on 4 vCPUs (Intel Xeon 6975P-C).", "pydefect, finite-size charge corrections, 15 runs: 2 to 3 s each on 4 vCPUs, summing to 35 s.", "Its runs, timed or not, include those on the perfect crystal, and any on an element, but not those behind its hull of competing phases."]}}